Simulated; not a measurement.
{"formula": "Rb2PbNpS4", "space_group": "P2/m", "property": "refractive index and optical absorption", "method": {"name": "r²SCAN+rVV10 by independent particles, moved to HSE06's gap, without excitons, local fields, phonons or spin–orbit coupling", "program": "dft", "known_error": "We have no test on magnets, and in our tests on 54 other crystals with direct gaps over 1.2 eV, it missed the refractive index measured below the gap by 3% on average."}, "notes": ["In a magnet one shift for all transitions is crude, and those within an ion's own shell, which colour many such crystals, are missing. With Pb and Np, spin–orbit coupling could lower the edge by anything from almost nothing to about 1.2 eV, and no value from this spectrum is corrected for that. If p, d or f levels of Pb and Np form a band edge, spin–orbit coupling mixes them, which can brighten a weak or forbidden transition, though not one that parity forbids, and can shrink the spread between polarisations. r²SCAN+rVV10 misplaces the f levels of Np, so the transitions from or to them are unreliable.", "Spin–orbit coupling, which is left out, splits a partly filled f shell, and may change the gap and this spectrum markedly.", "The onsets share the error of HSE06's gap. We have no test on such magnets, and in our tests on four magnetic dioxides of actinides HSE06 missed the measured gap by 0.3 eV on average.", "The remaining notes are on the crystal's structure and ground state.", "A partly filled 5f shell has several states in r²SCAN, and a calculation can end in one that is up to 0.1 eV per atom above the lowest, with another gap and another ranking of the magnetic orders.", "The ground state's moments on neptunium are the spins alone, without the orbital moments that spin–orbit coupling brings. The real moments on neptunium, and their order, may be quite different, or they may vanish.", "r²SCAN puts the filled 5f levels of neptunium too high and the empty ones too low, so the real gap may be much wider than r²SCAN's.", "r²SCAN+rVV10 can choose the wrong magnetic order, or give one to a crystal that really has none."], "caution": "Some of these results are doubtful; see the notes after them.", "structure": {"cell": {"a": 7.336, "b": 4.165, "c": 7.888, "beta": 107.23}, "sites": [["Rb", "1a", 0, 0, 0], ["Rb", "1e", 0.5, 0.5, 0], ["Pb", "1f", 0, 0.5, 0.5], ["Np", "1g", 0.5, 0, 0.5], ["S", "2m", 0.2625, 0, 0.6989], ["S", "2n", 0.2879, 0.5, 0.3055]], "relaxed_in": "r²SCAN+rVV10", "starting_structure": "a calculated one from the Alexandria database"}, "values": {"refractive_index_at_long_wavelengths": 2.35, "electronic_permittivity": 5.53, "refractive_index_at_589_nm": 2.56, "refractive_index_at_589_nm_by_polarisation": {"perpendicular to the ab plane": 2.33, "along b": 2.65, "along a": 2.7}, "birefringence_at_long_wavelengths": 0.253, "birefringence_at_589_nm": 0.367, "abbe_number": null, "onset_of_direct_absorption_at_1_per_μm_eV": 1.96, "onset_above_band_gap_eV": 0.14, "onset_of_direct_absorption_at_10_per_μm_eV": 3.63, "direct_absorption_at_589_nm_per_μm": 2.7, "efficiency_of_an_ideal_solar_cell_0.5_μm_thick_by_direct_absorption_percent": 21.2}, "ground_state": {"method": "r²SCAN+rVV10", "program": "dft", "energy_above_hull_meV_per_atom": 0, "magnetic_order": "antiferromagnetic"}, "notes_on_the_results": {"notes": ["Every transition is moved up by 0.79 eV, which makes the least direct gap 1.85 eV, as in HSE06. The band gap in HSE06 is 1.83 eV, and without phonons nothing is absorbed between the two.", "The transition across r²SCAN+rVV10's least direct gap is forbidden or nearly so: its Kane energy 2|p|²/m is under 0.01 eV. The first transition at that point whose mean Kane energy is 1 eV or more lies 1.91 eV higher.", "Some polarisation reaches 1 per μm at 1.94 eV, and at 2.63 eV all of them do, a spread of 0.70 eV. The first polarisation lies along b and the last nearly perpendicular to the ab plane, 90° apart.", "Up to 9 eV, the mean ε₂, smoothed by 0.1 eV, has peaks of 1.1 at 2.6 eV, 8.6 at 5.3 eV and 8.9 at 6.3 eV.", "Light of 589 nm lies above the direct gap, so the index there is the real part of a complex one, which we haven't tested and which can change fast with the wavelength. The mean index rises by 0.1692 from 656 to 486 nm, for an Abbe number of 9.2, which doesn't count, since the crystal absorbs at or near those wavelengths.", "Sunlight (AM1.5G) offers 18.9 mA/cm² above the band gap of 1.83 eV, of which a film 500 nm thick on a mirror, with no reflection at its front, absorbs 15.1. With only the radiative loss of a perfect absorber with that gap, a film's efficiency would be 21.2%."]}, "run_times": {"this_property": ["HSE06 single point with band energies, 2 runs (16 atoms, 18 k-points, bands at 10 k-points, spin-polarised): 9.4 to 9.6 min each on 16 vCPUs (AMD EPYC).", "PBEsol+U single point, 2 runs (16 atoms, 6 k-points, spin-polarised): 6 to 15 s each on 4 vCPUs (AMD EPYC).", "PBEsol+U search for the lowest filling of the orbitals (16 atoms, 6 k-points, spin-polarised, light settings): 81 s on 4 vCPUs (AMD EPYC).", "r²SCAN+rVV10 single point with independent-particle optics, 2 runs (16 atoms, 84 k-points, spin-polarised): 58 s (1 k-point for the optics, 50 empty bands) and 14 min (106 empty bands, k·p interpolation between the k-points) on 16 vCPUs (AMD EPYC).", "Together these used 9.2 vCPU-hours."]}}